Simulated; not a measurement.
{"formula": "ZnWO4", "space_group": "P2/c", "property": "the electronic and static permittivities, Born charges and optical vibrations at Γ", "method": {"name": "the dielectric response, starting from the crystal as relaxed in revPBE", "program": "our DFT code", "run_in": "revPBE", "as_run": ["Our DFT code calculated the response to a field and the vibrations at Γ by perturbation theory in revPBE, for the relaxed crystal."], "by_quantity": ["birefringence: revPBE, of the electrons alone, at long wavelengths; in size", "refractive index: revPBE, of the electrons alone, at long wavelengths"], "in_general": "Perturbation theory gives the electronic permittivity and, except in most magnets, the Born charges. Where it can't take the ground state's functional, another stands in. Harmonic vibrations give the ions' part. Against measurements, r²SCAN's electronic permittivity was typically 5% off (HSE06's 2%), at worst 31% high or 66% low, and the top frequency 3%. Across 120 crystals, r²SCAN's static permittivity was typically 4% off below 20, and 21% above. Our DFT code gives the electrons' response and force constants. A repeat uses VASP. Our own scripts take slopes where runs give only forces or Berry phases, impose symmetry and sum rules, find the modes, and apply Gonze and Lee's formulas."}, "notes": ["Our DFT code calculated the response to a field and the vibrations at Γ by perturbation theory in revPBE, for the relaxed crystal."], "structure": {"cell": {"a": 4.786, "b": 5.948, "c": 4.962, "beta": 91.7}, "sites": [["Zn", "2e", 0, 0.1938, 0.25], ["W", "2f", 0.5, 0.6803, 0.25], ["O", "4g", 0.2471, 0.1328, 0.592], ["O", "4g", 0.2862, 0.3958, 0.0586]], "relaxed_in": "revPBE", "starting_structure": "a measured one from the Crystallography Open Database"}, "values": {"electronic_permittivity": 5.07, "static_permittivity": 22.6, "refractive_index": 2.251, "birefringence": 0.209, "lowest_optical_vibration_at_Γ_in_cm⁻¹": 66, "highest_vibration_at_Γ_without_the_longitudinal_shift_in_cm⁻¹": 852, "highest_vibration_at_Γ_with_the_longitudinal_shift_in_cm⁻¹": 853}, "notes_on_the_results": {"notes": ["Electronic permittivity ε∞, with the ions held: 4.67 along b, and from 4.92 to 5.61 in the plane of a and c, with a mean of 5.07. Well below the gap and above the vibrations, the mean gives a refractive index of 2.251, and the birefringence is 0.209.", "Born charges in e, as means over directions: Zn +2.93 (principal values +2.56, +2.75 and +3.47), W +5.97 (principal values +4.99, +5.44 and +7.46), O1 −2.12 (principal values −4.08, −1.36 and −0.93), O2 −2.32 (principal values −3.87, −2.15 and −0.95).", "Static permittivity, with the ions free and the cell held: 19.3 along b, and from 19.8 to 28.6 in the plane of a and c, with a mean of 22.6. Of the 17.5 that the ions add to the mean, 5.06 comes from the vibration at 113 cm⁻¹ (kinetic energy 51% Zn and 39% O), 3.90 from that at 225 cm⁻¹ (82% O and 12% W) and 3.40 from that at 106 cm⁻¹ (79% Zn and 14% W). The polar vibrations' mean frequency, weighted by what each adds and taken over inverse squares, is 144 cm⁻¹.", "Optical vibrations at Γ, without the longitudinal shift, run from 66 to 852 cm⁻¹, and number 33. The lowest one's kinetic energy is 72% W and 20% Zn, and the highest one's 96% O. With the field that a long polar wave brings, the highest frequency in any direction is 853 cm⁻¹, and that vibration's kinetic energy is 88% O and 11% W."]}, "run_times": {"this_calculation": ["Our DFT code, revPBE DFPT Γ-point phonons, permittivity and Born charges with their ground state (12 atoms, 96 k-points, 384-point k-mesh for the field's response in a reduced basis): 1.9 min on 16 vCPUs (AMD EPYC)."]}}